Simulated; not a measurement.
{"formula": "CuH10C10P2O2I", "space_group": "C2", "property": "Seebeck coefficient against doping and temperature", "of": {"carriers": "electrons"}, "method": {"name": "Boltzmann equation at a constant relaxation time, on HSE06's bands with spin–orbit coupling, as our own script fitted them to its levels and r²SCAN's", "program": "The DFT code and BoltzTraP2 26.3.1", "known_error": "In our only tests with gaps over 1 eV in r²SCAN, on three oxides and TiCoSb, whose gaps reach 2.2 eV, it fell short of all 14 measured coefficients, typically by a third. Our checks add no k-points between the lines that a note describes, so a value can occasionally be off by several times what they show, above all where many bands cross near an edge, as in a supercell."}, "notes": ["Each mass is that of one parabolic band with as many electrons and the same conductivity or Seebeck coefficient.", "The values without an axis are for grains of all orientations side by side. In so low a symmetry the axes are the conductivity's principal ones, which are found anew at each doping and temperature.", "While one sign of carrier conducts, the coefficient depends on how the relaxation time changes with energy, and not on its length. The second set of values has scattering in proportion to the density of states, which in doped crystals missed measurements by more, nearly always falling short, and sometimes had the wrong sign.", "The highest power factor is sought among the dopings of 10¹⁷ to 10²¹ per cm³ that give the coefficient the carriers' own sign, and leave the Fermi level within 0.5 eV of the gap.", "Doping only moves the Fermi level in the static crystal's bands, which is crude at 10²¹ per cm³. Phonon drag and polarons are left out, and whether the crystal can be so doped or so heated isn't calculated.", "The remaining notes are on the crystal's structure and ground state.", "r²SCAN binds monovalent Cu in halides too weakly against divalent Cu and the metal, by 0.3 to 0.5 eV for each Cu atom in our tests against measurement. So it makes the real CuCl, CuBr and CuI unstable, and halides with less Cu too stable.", "r²SCAN+rVV10 puts Cu's and Ag's filled d levels too high, so such a compound's gap is typically 0.6 to 1.1 eV too narrow, and can close."], "values": {"net_doping_per_cm3": [1e+18, 1e+19, 1e+20, 1e+21], "seebeck_coefficient_microvolt_per_K": {"300 K": [-659, -460, -263, -76], "600 K": [-713, -515, -316, -117], "900 K": [-741, -543, -344, -144]}, "seebeck_coefficient_with_scattering_by_density_of_states_microvolt_per_K": {"300 K": [-645, -447, -250, -79], "600 K": [-714, -516, -318, -129], "900 K": [-744, -546, -347, -147]}, "seebeck_coefficient_by_axis_microvolt_per_K": {"best conducting": {"300 K": [-674, -476, -279, -95], "600 K": [-734, -536, -337, -138], "900 K": [-759, -561, -362, -159]}, "second": {"300 K": [-630, -432, -232, -89], "600 K": [-664, -466, -266, -119], "900 K": [-750, -551, -352, -151]}, "third": {"300 K": [-678, -480, -283, -22], "600 K": [-724, -526, -326, -50], "900 K": [-685, -487, -287, -76]}}, "conductivity_over_relaxation_time_1e18_per_ohm_m_s": {"300 K": [0.0075, 0.075, 0.74, 6.3], "600 K": [0.0063, 0.063, 0.63, 5.5], "900 K": [0.0055, 0.055, 0.55, 4.9]}, "conductivity_over_relaxation_time_by_axis_1e18_per_ohm_m_s": {"best conducting": {"300 K": [0.0098, 0.098, 0.98, 9.7], "600 K": [0.0096, 0.096, 0.96, 9.5], "900 K": [0.0093, 0.093, 0.92, 9.0]}, "second": {"300 K": [0.0083, 0.083, 0.8, 4.6], "600 K": [0.0051, 0.051, 0.49, 4.0], "900 K": [0.0039, 0.039, 0.39, 3.5]}, "third": {"300 K": [0.0044, 0.044, 0.44, 4.5], "600 K": [0.0043, 0.043, 0.42, 3.1], "900 K": [0.0035, 0.035, 0.34, 2.3]}}, "fermi_level_above_the_conduction_band_bottom_eV": {"300 K": [-0.15, -0.08, -0.02, 0.08], "600 K": [-0.33, -0.21, -0.09, 0.06], "900 K": [-0.53, -0.35, -0.17, 0.04]}, "conductivity_mass_in_electron_masses": {"300 K": [3.7, 3.8, 3.8, 4.5], "600 K": [4.4, 4.4, 4.5, 5.1], "900 K": [5.1, 5.1, 5.1, 5.7]}, "seebeck_mass_in_electron_masses": {"300 K": [3.6, 3.6, 3.5, 2.6], "600 K": [2.7, 2.7, 2.7, 2.2], "900 K": [2.3, 2.3, 2.2, 1.9]}, "highest_power_factor_over_relaxation_time_1e10_W_per_m_K2_s": {"300 K": 6.2, "600 K": 9.3, "900 K": 11}, "doping_at_that_power_factor_per_cm3": {"300 K": 3e+20, "600 K": 5e+20, "900 K": 6e+20}, "seebeck_coefficient_at_that_power_factor_microvolt_per_K": {"300 K": -175, "600 K": -184, "900 K": -188}, "gap_of_these_bands_eV": 2.95}, "structure": {"cell": {"a": 21.268, "b": 7.343, "c": 4.028, "beta": 91.37}, "sites": [["Cu", "2a", 0, 0.0002, 0], ["H", "4c", 0.0609, 0.4568, 0.1776], ["H", "4c", 0.12, 0.8647, 0.6324], ["H", "4c", 0.1587, 0.6186, 0.0729], ["H", "4c", 0.2458, 0.1655, 0.604], ["H", "4c", 0.2475, 0.4727, 0.809], ["C", "4c", 0.0986, 0.3865, 0.0533], ["C", "4c", 0.1538, 0.0985, 0.7557], ["C", "4c", 0.1542, 0.4774, 0.9945], ["C", "4c", 0.2045, 0.2165, 0.7267], ["C", "4c", 0.2049, 0.3948, 0.8417], ["P", "4c", 0.0849, 0.1631, 0.9502], ["O", "4c", 0.1604, 0.9279, 0.6308], ["I", "2b", 0, 0.7652, 0.5]], "relaxed_in": "r²SCAN+rVV10", "starting_structure": "a measured one from the Crystallography Open Database"}, "ground_state": {"method": "r²SCAN+rVV10", "program": "dft", "energy_above_hull_meV_per_atom": 258, "magnetic_order": "none"}, "notes_on_the_results": {"notes": ["The bands are r²SCAN's, corrected by a fit to HSE06's own levels at 40 k-points. Near the edges the fit misses a point that is left out of it by about 2 meV, on average.", "The bands have a gap of 2.95 eV, against a gap of 2.26 eV in r²SCAN with spin–orbit coupling.", "Within 0.3 eV of their bottom, the conduction bands have minima at the zone-boundary point k = (0.5, 0.5, −0.5) (one valley) and at the zone-boundary point k = (1, 0, −0.5) (one valley, 0.28 eV higher). Here k is in the reciprocal axes of the conventional cell. Valleys with a barrier of under 15 meV between them count as one. Where two bands cross, the interpolation can make the crossing look like a valley.", "The sums count the calculated bands' states within 1.2 eV of the band edges, with BoltzTraP2's limit on the Fermi function's argument (fd._FD_XMAX) set to 60. For the second set, our script finds the mean squared velocity at each energy in bins of 0.005 meV, on up to eight randomly shifted k-meshes.", "BoltzTraP2 interpolated the bands from 1,036 k-points that symmetry leaves distinct, and misses further points near the edges by about 1 meV. The crystal's lattice planes lie up to 10.6 Å apart, so each k-point near a band edge was put on a line of 16 across the zone, at right angles to those planes. As a check, the sums were repeated with lines of half as many, and with a Fourier series that is smoother from one line to the next, each time with other random shifts. That changes the given tables of Seebeck coefficients and conductivities by 1% or less, with a coefficient's size taken as at least 86 μV/K and at most 500."]}, "run_times": {"this_property": ["r²SCAN single point (26 atoms, 30 k-points): 16 s on 4 vCPUs (AMD EPYC).", "r²SCAN single point (26 atoms, 120 k-points): 18 s on 16 vCPUs (AMD EPYC).", "r²SCAN single point with band energies, 2 runs (26 atoms, 30 k-points): 10 s (bands at 21 k-points) and 14 s (bands at 67 k-points) on 16 vCPUs (AMD EPYC).", "r²SCAN+SOC single point with band energies, 7 runs (26 atoms, 30 k-points): from 16 s (bands at 12 k-points) to 67 s (bands at 77 k-points) on 16 vCPUs (AMD EPYC), summing to 4.8 min.", "Gaussian-process model of a hybrid's correction to the bands, 3 runs: 1 to 3 s each on 4 vCPUs (Intel Xeon), summing to 6 s.", "HSE06+SOC single point with band energies, 2 runs (26 atoms, 12 k-points, light settings): 3.2 min (bands at 15 k-points) and 4.1 min (bands at 19 k-points) on 16 vCPUs (AMD EPYC).", "r²SCAN+SOC single point with band energies, 6 runs (26 atoms, 30 k-points, bands at 125 k-points): 74 s to 4.6 min each on 16 vCPUs (Intel Xeon), summing to 19 min.", "BoltzTraP2, band interpolation and Boltzmann transport, 3 runs (26 atoms, 18 bands): from 34 s (522 irreducible k-points) to 46 s (1,036 irreducible k-points) on 4 vCPUs (AMD EPYC), summing to 2.0 min.", "BoltzTraP2, band interpolation and search for valleys (26 atoms, 18 bands, 292 irreducible k-points): 4 s on 4 vCPUs (AMD EPYC).", "Together these used 8.6 vCPU-hours."]}}